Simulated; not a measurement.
{"formula": "Na2Nb4O11", "space_group": "Cc", "property": "band gap under pressure", "method": {"name": "r²SCAN, from cells of slightly less and more volume with the shape and atoms relaxed, at 0 K", "program": "dft", "known_error": "In our tests of r²SCAN on nine mostly stiff crystals without moments, the gap's dE/d ln V was on average 1.0 eV from the measured one and its dE/dP 7 meV per GPa, though a soft crystal's error per GPa can be many times that."}, "notes": ["The remaining notes are on the crystal's structure and ground state.", "In a wide-gap oxide of Ti, V, Nb, Ta, Mo or W, the gap in r²SCAN is typically 0 to 15% below the measured edge of absorption, by our tests."], "caution": "Some of these results are doubtful; see the notes after them.", "values": {"gap_slope_with_pressure_meV_per_GPa": -4.3, "gap_slope_with_log_volume_eV": 0.54, "least_direct_gap_slope_with_log_volume_eV": null, "hydrostatic_bulk_modulus_GPa": 125}, "structure": {"cell": {"a": 11.039, "b": 6.122, "c": 12.738, "beta": 106.21}, "sites": [["Na", "4a", 0, 0.2386, 0], ["Na", "4a", 0.1775, 0.2477, 0.5122], ["Nb", "4a", 0.087, 0.1252, 0.7477], ["Nb", "4a", 0.2694, 0.4224, 0.2587], ["Nb", "4a", 0.3289, 0.2401, 0.0021], ["Nb", "4a", 0.4152, 0.0764, 0.7602], ["O", "4a", 0.0125, 0.1358, 0.5983], ["O", "4a", 0.0915, 0.4841, 0.7568], ["O", "4a", 0.172, 0.1367, 0.9197], ["O", "4a", 0.2076, 0.1332, 0.2567], ["O", "4a", 0.2506, 0.2479, 0.7292], ["O", "4a", 0.2572, 0.4103, 0.1026], ["O", "4a", 0.3234, 0.5132, 0.9156], ["O", "4a", 0.3586, 0.0118, 0.6028], ["O", "4a", 0.4356, 0.2537, 0.2894], ["O", "4a", 0.4302, 0.0897, 0.9171], ["O", "4a", 0.478, 0.3638, 0.7618]], "relaxed_in": "r²SCAN", "starting_structure": "a measured one from the Crystallography Open Database"}, "ground_state": {"method": "r²SCAN", "program": "dft", "energy_above_hull_meV_per_atom": 6, "band_gap_eV": 3.27, "magnetic_order": "none"}, "notes_on_the_results": {"notes": ["With 2% less and more volume (steps of 0.02 in ln V), and the shape and atoms relaxed, the pressure changes by +2.54 and −2.45 GPa, which is a bulk modulus of 125 GPa. Each 1% of volume changes a by 0.58%, b by 0.12% and c by 0.25%, and the angles too.", "The r²SCAN gap changes by −14 meV when squeezed and by +7 meV when stretched, so dE/d ln V is 0.54 eV and dE/dP is −4.3 meV per GPa. The two sides differ, so that slope is rough.", "The least direct gap changes by +12 meV when squeezed and by −20 meV when stretched. Those make no single slope. The squeezed side alone gives a dE/d ln V of −0.58 eV and the stretched side −0.98, and neither counts as a result.", "A slope of under 1 eV in the volume is within the method's error, so even its sign is unsure."]}, "run_times": {"this_property": ["r²SCAN relaxation in a fixed cell, 9 runs (34 atoms, 100 k-points): from 27 s (1 step) to 98 s (8 steps) on 16 vCPUs (AMD EPYC), summing to 10 min.", "r²SCAN single point with band energies, 3 runs (34 atoms, bands at 32 k-points): from 15 s (24 k-points) to 18 s (30 k-points) on 16 vCPUs (AMD EPYC), summing to 50 s.", "Together these used 2.9 vCPU-hours."]}}